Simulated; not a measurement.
{"formula": "Fe6Al2B", "space_group": "Fm-3m", "property": "electric field gradients and quadrupole couplings", "method": {"name": "r²SCAN", "program": "dft", "known_error": "In our tests on 74 crystals, none a known magnet or with a U, 83 quadrupole couplings lay typically 10% from the measured ones, but small ones can be far off, and in four salts with nearly degenerate d orbitals Fe's Mössbauer splittings were mostly 1.6 to 3 times too large."}, "notes": ["The gradients are for atoms at rest. Vzz is the tensor's principal value of largest size.", "The gradients are those of the magnetic state, whose order, uneven filling of the orbitals or slight distortion can give a site a gradient or an asymmetry that the structure's symmetry forbids. Where it makes a site's atoms differ, the largest is given.", "The remaining notes are on the crystal's structure and ground state.", "r²SCAN puts the magnetic metals Cr, Fe and Co too low in energy beside many of their compounds, so one that has been made can seem unstable, most of all where that element is among its competing phases.", "r²SCAN can give a metal moments that are too large, or that the real one lacks, and can choose the wrong order."], "values": {"sites": {"Fe": {"Vzz_1e21_V_per_m2": -5.48, "asymmetry": 0.0, "Vzz_axis": "along ⟨100⟩ (towards a neighbouring B)"}, "Al": {"Vzz_1e21_V_per_m2": 0.0}, "B": {"Vzz_1e21_V_per_m2": 0.0}}}, "structure": {"cell": {"a": 7.506}, "sites": [["Fe", "24e", 0.2645, 0, 0], ["Al", "8c", 0.25, 0.25, 0.25], ["B", "4a", 0, 0, 0]], "relaxed_in": "r²SCAN", "starting_structure": "a calculated one from the Alexandria database"}, "ground_state": {"method": "r²SCAN", "program": "dft", "energy_above_hull_meV_per_atom": 151, "magnetic_order": "ferromagnetic"}, "notes_on_the_results": {"notes": ["Among the atoms of Fe, Vzz lies along 3 different directions.", "By Löwdin's projections, Fe's d orbitals hold 6.76 electrons, and dxy + dx²−y² − (dxz + dyz)/2 − dz² is −0.01, with z along the axis of Vzz. These counts move charge from anions to cations, so they compare only between sites with like neighbours, and to about 0.03 electron. A positive imbalance makes Vzz more positive, but uneven p orbitals, which aren't counted, often outweigh it."]}, "run_times": {"this_property": ["r²SCAN single point with electric field gradients (9 atoms, 16×16×16 k-mesh, spin-polarised): 27 s on 16 vCPUs (AMD EPYC).", "r²SCAN single point with electric field gradients (9 atoms, 12×12×12 k-mesh, spin-polarised): 43 s on 4 vCPUs (AMD EPYC).", "r²SCAN single point (9 atoms, 1,024 k-points, spin-polarised): 34 s on 4 vCPUs (AMD EPYC).", "Together these used 12 vCPU-minutes."]}}